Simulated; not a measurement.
{"step": "CH3OH* → CH2OH* + H*", "covered_by": "cymene*, 1 in the cell, or 0.6 a nm²", "abbreviations": {"cymene": "p-cymene, C10H14"}, "face": "Ru(10-15)", "about": "Part of a network of reactions for the thermal atomic layer deposition of Ru on itself. The slab was cut from the crystal at rev-vdW-DF2's lattice (a = 2.711, c = 4.276 Å), and is 7.2 Å thick, with its lowest 50% of atoms held. It has narrow (0001) terraces, between steps of both close-packed sorts. In rev-vdW-DF2's tests of this slab with Cl, CO and an adatom, a finer k-mesh than the energies' moved an energy of adsorption by up to 0.01 eV (0.6%), a wider cell (where the site was the same) by 0.01 eV (0.6%), and more held layers by 0.13 eV (7.0%), where the percentages are of those energies' mean size.", "method": "Plane-wave PAW DFT in our DFT code. rev-vdW-DF2 made the structures and vibrations, from starts that learned potentials proposed, and r²SCAN+rVV10, optB88-vdW and RPBE are single points on those structures. optB88-vdW is close kin to rev-vdW-DF2, so their agreement shows little. RPBE has no dispersion, so it binds large fragments too weakly, to the slab and to each other. A star marks what is adsorbed. Energies are electronic, with no zero-point energy unless they say so. PET-MAD ran with D3 dispersion. The slab is Ru100, with its lowest 50 atoms held, in a cell of 1.69 nm² by 25 Å, with a dipole correction. Its k-mesh is 2×2 shifted for structures and 2×2 shifted for energies, which are extrapolated from a Gaussian smearing of 0.2 eV. Each energy had a search for lower electronic states. rev-vdW-DF2's also tested for a magnet, and the other methods have spin only where it found one. In a bond or a structure the slab's atoms are marked (s) and the layer's (l), and z is from the slab's highest atom under the layer alone. Atoms count as bonded within 1.22 times the sum of their covalent radii plus 0.1 Å, and hollows of different stacking aren't told apart. Wavenumbers are with the slab held still, so by the reduced mass the stretch of a bond to one of its atoms is too low, by up to about half where that atom is much the lighter. The layer is held still too, so the stretch of a heavy atom's bond to one of its light atoms can be several times too low. The layer's copies are spectators, and whatever the equation names is added to them. Every structure has that same count, which stay whole on the slab but are arranged anew, and its energy is taken against the layer alone, as its own search arranged it, which needn't be the lowest way. What is added can squeeze the spectators into the rest of a small cell, which can cost more than on a wide face at this coverage. Only a metal atom that is added, bare or in a complex, may bond to spectators, and not if one of its ligands is their like. Any other bond to one counts as another species, and so as another step. Whether such a layer would form, or last at a process's temperature, isn't tested here. Each reactant and product is at its lowest found, in a cell of its own with the whole layer.", "the_layer_alone_in_rev-vdW-DF2": {"copies_by_their_bonds": {"C to 1 Ru (×5); H to 1 Ru": 1}}, "search": "The learned potential PET-MAD began 18 scans and 40 guesses with the bonds half made, tried tops in 64 further arrangements of the spectators, and refined the lowest. DFT tried 3 of its lowest paths, and a lower one may exist. Moves between sites, of the spectators too, are taken to be faster than the step.", "known_errors": ["Against 15 barriers of small molecules on Ru, Rh, Ir and NiAl, derived from measurements (three are those of functionals that match molecular beams, one of them RPBE), the mean absolute error was 0.41 eV (46% of the mean size) in rev-vdW-DF2, 0.50 (55%) in r²SCAN+rVV10, 0.35 (39%) in optB88-vdW and 0.16 (18%) in RPBE. On average rev-vdW-DF2 put the 7 from the gas 0.56 eV (77%) too low, the 5 splittings on the surface 0.29 eV (31%) too low and the 3 recombinations 0.28 eV (22%) too high. In rev-vdW-DF2, 29 differences between them of over 0.2 eV (0.87 on average) were 58% off, and 86% had the right sign. So rev-vdW-DF2 missed our pass mark (0.2 eV and 25%, with differences under 50% off and 85% right in sign). RPBE met it. Trends between faces are barely tested. No measured case had a halogen, a precursor or a large ligand, or was on Mo or a silicide.", "That check is of clean faces. Among spectators only two values were checked, water's binding among O on Ru and CO's barrier to burning among O on Rh (with 0.44 of a layer, against the measured 0.5), and the mean absolute error was 0.18 eV (20% of the mean size) in rev-vdW-DF2, 0.33 (37%) in r²SCAN+rVV10, 0.18 (21%) in optB88-vdW and 0.27 (30%) in RPBE. These are too few for a pass.", "A lower arrangement may exist. A fragment that is no step's reactant has seldom had such a start.", "Of 161 random states and tops on covered faces, a search twice as long from another seed found one lower by over 0.1 eV for 29 (18%), by 1.12 eV at most, and only a higher one for 25. It found one for 1 of the 2 that had none.", "In 14 random cases with no spin in the narrower cells, VASP's r²SCAN+rVV10 gave the saddles' heights over their two ends within 0.008 eV of this program's on average (1.0% of their mean size), and 0.04 eV at worst."], "outcome": "The top is a saddle that was converged on DFT's forces, with a negative curvature along its mode. DFT relaxations from its two sides gave the structures before and after it. Those could stop at 0.05 eV/Å, so either may be a shelf and no true minimum.", "top_above_the_reactants_eV": {"covered": {"rev-vdW-DF2": 0.36, "r²SCAN+rVV10": 0.32, "optB88-vdW": 0.5, "RPBE": 0.68, "range": "0.36 eV, 77% of their mean size (0.18 eV without RPBE)"}, "clean": {"rev-vdW-DF2": 0.41, "r²SCAN+rVV10": 0.39, "optB88-vdW": 0.52, "RPBE": 0.63}}, "top_above_the_free_molecule_eV": {"covered": {"rev-vdW-DF2": -0.57, "r²SCAN+rVV10": -0.76, "optB88-vdW": -0.49, "RPBE": 0.38, "range": "1.14 eV, 207% of their mean size (0.27 eV without RPBE)", "signs": "differ, but only by RPBE's"}, "clean": {"rev-vdW-DF2": -0.61, "r²SCAN+rVV10": -0.81, "optB88-vdW": -0.52, "RPBE": 0.23}}, "top_above_the_products_eV": {"covered": {"rev-vdW-DF2": 0.96, "r²SCAN+rVV10": 1.04, "optB88-vdW": 1.01, "RPBE": 0.98, "range": "0.08 eV, 8% of their mean size (0.08 eV without RPBE)"}, "clean": {"rev-vdW-DF2": 0.85, "r²SCAN+rVV10": 0.91, "optB88-vdW": 0.9, "RPBE": 0.89}}, "reaction_energy_eV": {"covered": {"rev-vdW-DF2": -0.6, "r²SCAN+rVV10": -0.71, "optB88-vdW": -0.51, "RPBE": -0.3, "range": "0.41 eV, 77% of their mean size (0.20 eV without RPBE)", "signs": "agree"}, "clean": {"rev-vdW-DF2": -0.44, "r²SCAN+rVV10": -0.52, "optB88-vdW": -0.37, "RPBE": -0.26}}, "rise_of_the_top_from_the_clean_face_eV": {"rev-vdW-DF2": 0.04, "r²SCAN+rVV10": 0.05, "optB88-vdW": 0.03, "RPBE": 0.16, "range": "0.13 eV, of values near zero (0.02 eV without RPBE)", "signs": "too near zero to tell"}, "rates": {"about": "By transition-state theory, at kT/h over the highest in free energy of the top and the two sides, with no tunnelling, diffusion or count of equivalent paths. Where two fragments meet, a constant is per site, and is to be multiplied by both coverages. The adsorbate's atoms vibrate harmonically on a rigid slab, with imaginary modes and those under 50 cm⁻¹ raised to that, which understates the entropy of what is loosely bound. They leave out the layer's own vibrations and the entropy of its arrangements.", "°C": [200, 300, 400], "forward": {"rev-vdW-DF2_zero_point_change_to_the_top_eV": -0.17, "rev-vdW-DF2_prefactor_over_the_top_at_300_°C_per_s": "7.2e+11", "log10_rate_constant_per_s": {"rev-vdW-DF2": [9.7, 10.1, 10.4], "r²SCAN+rVV10": [10.2, 10.5, 10.7], "optB88-vdW": [8.3, 8.9, 9.4], "RPBE": [6.4, 7.3, 8.0], "range": [3.8, 3.2, 2.7], "range_without_RPBE": [1.9, 1.6, 1.3]}}, "backward": {"rev-vdW-DF2_zero_point_change_to_the_top_eV": -0.02, "rev-vdW-DF2_prefactor_over_the_top_at_300_°C_per_s": "5.0e+12", "log10_rate_constant_per_s": {"rev-vdW-DF2": [2.6, 4.4, 5.6], "r²SCAN+rVV10": [1.8, 3.7, 5.1], "optB88-vdW": [2.1, 3.9, 5.3], "RPBE": [2.4, 4.2, 5.5], "range": [0.8, 0.7, 0.5], "range_without_RPBE": [0.8, 0.7, 0.5]}}, "from_the_gas": {"about": "Of an ideal gas that is trapped at every collision, and then either leaves or takes this step, on 15 sites a nm². It assumes a free way to where the path begins, which may be a ready hole in the layer, so the real chance may be orders of magnitude lower.", "collisions_per_site_and_s_at_10_Pa": [14000.0, 13000.0, 12000.0], "log10_chance_per_collision_if_the_way_in_is_free": {"rev-vdW-DF2": [0.0, 0.0, -0.1], "r²SCAN+rVV10": [0.0, 0.0, 0.0], "optB88-vdW": [0.0, -0.1, -0.3], "RPBE": [-7.4, -6.8, -6.4], "range": [7.4, 6.8, 6.4], "range_without_RPBE": [0.0, 0.1, 0.3]}}}, "in_rev-vdW-DF2": {"apart": {"CH3OH*": "O to 1 Ru", "CH2OH*": "C to 1 Ru; O to 1 Ru", "H*": "H to 2 Ru"}, "along_the_path": {"before": {"eV_against_the_top_on_the_structures_mesh": -0.34, "parting_C1–H4_Å": 1.11, "bonded": "O to 1 Ru"}, "top": {"eV_against_the_top_on_the_structures_mesh": 0.0, "parting_C1–H4_Å": 1.44, "bonded": "C to 1 Ru; H to 1 Ru; O to 1 Ru"}, "after": {"eV_against_the_top_on_the_structures_mesh": -0.52, "parting_C1–H4_Å": 2.43, "bonded": "C to 1 Ru; H to 2 Ru; O to 1 Ru"}}, "at_the_top": {"bonds_to_the_slab_Å": {"C1–Ru(s)": [2.25], "H4–Ru(s)": [1.77], "O5–Ru(s)": [2.29]}, "own_bonds_Å": {"C1–H2": 1.1, "C1–H3": 1.1, "C1–O5": 1.43, "O5–H6": 1.0}, "bader_charge_e": -0.15, "bader_charges_e": {"C1": 0.28, "H2": 0.06, "H3": 0.05, "H4": -0.02, "O5": -1.06, "H6": 0.54}, "work_function_eV": {"the_layer_alone": 4.07, "with_it": 3.96}, "wavenumbers_cm-1": "848i 128 147 232 271 384 605 715 789 926 1060 1154 1302 1369 1544 2910 2982 3103", "to_the_nearest_spectators_Å": ["O5–H(l) 2.64"], "structure_Å": "C1 0.00 0.00 1.68; H2 0.70 0.61 2.27; H3 -0.99 -0.01 2.16; H4 -0.64 0.25 0.41; O5 0.54 -1.32 1.60; H6 -0.12 -1.90 1.11; Ru(s) 0.80 1.14 -0.09; Ru(s) 2.04 -1.22 -0.13; H(l) 1.87 -3.50 2.30"}}, "notes": ["Some of the clean face's values are from a cell of another width."], "doubts": ["The barrier to getting through the layer from the gas has no estimate here, and may be what limits this step."], "run_times": ["a search for a fragment's layers with the learned potential PET-MAD (220 atoms): 4,286 s on 16 vCPUs (AMD EPYC).", "anneals by molecular dynamics, and relaxations with a learned potential, and not DFT (124 atoms): 98 s on one shared H100.", "relaxations with a learned potential, and not DFT (124 atoms): 2 s on one shared H100.", "rev-vdW-DF2 relaxation of a slab in our DFT code, 6 runs (124 atoms): 366 to 875 s each on 16 vCPUs (AMD EPYC, Intel Xeon).", "rev-vdW-DF2 single point on a slab in our DFT code, with a search for lower electronic states, 3 runs (124 to 130 atoms): 75 to 2,331 s each on 16 vCPUs (AMD EPYC, Intel Xeon).", "a search for a fragment's poses with the learned potential PET-MAD (106 atoms): 294 s on 16 vCPUs (Intel Xeon).", "a search for a step's saddles with the learned potential PET-MAD, 2 runs (106 to 130 atoms): 728 to 2,215 s each on 16 vCPUs (AMD EPYC, Intel Xeon).", "a search for a fragment's poses among spectators with the learned potential PET-MAD (130 atoms): 549 s on 16 vCPUs (Intel Xeon).", "rev-vdW-DF2 search for a saddle and its ends in our DFT code, with the learned potential PET-MAD choosing the steps (130 atoms): 2,776 s on 16 vCPUs (AMD EPYC).", "r²SCAN+rVV10 single point on a slab in our DFT code, with a search for lower electronic states, 2 runs (124 to 130 atoms): 368 to 673 s each on 16 vCPUs (AMD EPYC, Intel Xeon).", "optB88-vdW single point on a slab in our DFT code, with a search for lower electronic states, 2 runs (124 to 130 atoms): 65 to 86 s each on 16 vCPUs (AMD EPYC).", "RPBE single point on a slab in our DFT code, with a search for lower electronic states, 2 runs (124 to 130 atoms): 129 s each on 16 vCPUs (Intel Xeon).", "rev-vdW-DF2 force constants of an adsorbate by finite differences in our DFT code (130 atoms): 3,953 s on 16 vCPUs (Intel Xeon)."]}